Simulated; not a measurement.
{"formula": "TlGdMnSe3", "space_group": "Cmcm", "property": "electric field gradients and quadrupole couplings", "method": {"name": "r²SCAN+rVV10", "program": "dft", "known_error": "In our tests on 74 crystals, none a known magnet or with a U, 83 quadrupole couplings lay typically 10% from the measured ones, but small ones can be far off, and in four salts with nearly degenerate d orbitals Fe's Mössbauer splittings were mostly 1.6 to 3 times too large."}, "notes": ["The gradients are for atoms at rest. Vzz is the tensor's principal value of largest size. A coupling is the size of eQVzz/h, for the isotope's tabulated quadrupole moment Q (Stone, IAEA, INDC(NDS)-0833, 2021). A site's number counts its element's sites in the structure's order.", "Spin–orbit coupling is left out, which can move the gradients at and beside Tl and Gd. In our tests it moved some heavy elements' by next to nothing, and Bi's in Bi₂Se₃ by over half.", "The gradient at Gd is less sure than the known error says: in our tests on three metals, Gd's was 0.4 to 1.6 times the measured one.", "We haven't compared a gradient at Tl with measurement, so the known error doesn't cover it.", "The gradients are those of the magnetic state, whose order, uneven filling of the orbitals or slight distortion can give a site a gradient or an asymmetry that the structure's symmetry forbids. Where it makes a site's atoms differ, the largest is given. An NQR line leaves out the hyperfine field of that order, which would split it.", "The remaining notes are on the crystal's structure and ground state.", "Without a U, the gap in r²SCAN+rVV10 of a compound with moments on an open d shell can be several times too narrow.", "r²SCAN+rVV10 can choose the wrong magnetic order, or give one to a crystal that really has none."], "caution": "The crystal's structure or ground state is in some doubt; see the notes after the results.", "values": {"sites": {"Tl": {"Vzz_1e21_V_per_m2": 3.51, "asymmetry": 0.33}, "Gd": {"Vzz_1e21_V_per_m2": 6.95, "asymmetry": 0.37, "isotope": "155Gd", "quadrupole_coupling_size_MHz": 213, "highest_NQR_line_MHz": 109}, "Mn": {"Vzz_1e21_V_per_m2": -3.41, "asymmetry": 0.17, "Vzz_axis": "along c", "isotope": "55Mn", "quadrupole_coupling_size_MHz": 27.2, "highest_NQR_line_MHz": 8.11}, "Se1": {"Vzz_1e21_V_per_m2": -5.66, "asymmetry": 0.73}, "Se2": {"Vzz_1e21_V_per_m2": 6.16, "asymmetry": 0.28}}}, "structure": {"cell": {"a": 4.16, "b": 14.211, "c": 11.08}, "sites": [["Tl", "4c", 0, 0.2531, 0.25], ["Gd", "4a", 0, 0, 0], ["Mn", "4c", 0, 0.5421, 0.25], ["Se", "4c", 0, 0.9375, 0.25], ["Se", "8f", 0, 0.3666, 0.5594]], "relaxed_in": "r²SCAN+rVV10", "starting_structure": "a calculated one from the Open Quantum Materials Database"}, "ground_state": {"method": "r²SCAN+rVV10", "program": "dft", "energy_above_hull_meV_per_atom": 34, "magnetic_order": "antiferromagnetic"}, "notes_on_the_results": {"notes": ["By Löwdin's projections, Mn's d orbitals hold 5.40 electrons, and dxy + dx²−y² − (dxz + dyz)/2 − dz² is −0.03, with z along the axis of Vzz. These counts move charge from anions to cations, so they compare only between sites with like neighbours, and to about 0.03 electron. A positive imbalance makes Vzz more positive, but uneven p orbitals, which aren't counted, often outweigh it.", "The remaining notes are on the crystal's structure and ground state.", "In its magnetic order, a distortion shifts atoms by up to 0.01 Å, which is averaged out in the structure that is given."]}, "run_times": {"this_property": ["r²SCAN+rVV10 single point with electric field gradients (24 atoms, 60 k-points, spin-polarised): 7.8 min on 16 vCPUs (Intel Xeon).", "r²SCAN+rVV10 single point (24 atoms, 60 k-points, spin-polarised): 6.8 min on 16 vCPUs (Intel Xeon).", "Together these used 3.9 vCPU-hours."]}}